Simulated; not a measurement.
{"formula": "Bi3FeO6", "space_group": "Cmc2_1", "property": "a calculation that gave no result", "of": {"calculation": "a search for hops in a learned potential", "settings": {"ion": "Fe", "by": "vacancy"}}, "method": {"name": "a search for hops in a learned potential, for the crystal as relaxed in r²SCAN+U (U = 2.5 eV on Fe)", "program": "UPET 0.3.1, and the DFT code"}, "notes": ["The remaining notes are on the crystal's structure and ground state.", "In our tests on oxides, the gap in r²SCAN with a U missed measured ones by 0.5 eV on average, and was about as often too wide as too narrow.", "With spin–orbit coupling a gap in r²SCAN+U is usually too narrow, so it needn't be nearer the real one than the gap without.", "r²SCAN+U can choose the wrong magnetic order, or give one to a crystal that really has none."], "structure": {"cell": {"a": 9.514, "b": 11.79, "c": 5.501}, "sites": [["Bi", "4a", 0, 0.1028, 0], ["Bi", "8b", 0.193, 0.3836, -0.0131], ["Fe", "4a", 0, 0.3062, 0.5401], ["O", "4a", 0, 0.2743, 0.2079], ["O", "4a", 0, 0.442, 0.72], ["O", "8b", 0.1526, 0.0342, 0.2521], ["O", "8b", 0.163, 0.2468, 0.701]], "relaxed_in": "r²SCAN+U (U = 2.5 eV on Fe)", "starting_structure": "a calculated one from the Alexandria database"}, "ground_state": {"method": "r²SCAN+U", "program": "dft", "energy_above_hull_meV_per_atom": 70, "magnetic_order": "antiferromagnetic"}, "notes_on_the_results": {"notes": ["No barrier is given for Fe by vacancies, since the search in the learned potential failed to reach the saddle of a hop that may decide the barrier. So DFT had no sound path to calculate. The search ran in the learned potential PET-OMat, in a supercell of 80 atoms that repeats every 11.0 Å, with the crystal's lattice held. The vacancy and its saddles were then relaxed again in a cell of 320 atoms (16.1 Å), whose energies are given. The potential has no notion of charge. In PET-OMat the perfect supercell is slightly unstable: relaxed from small random shifts, its atoms end up to 0.49 Å from their sites, and its energy falls by 6.8 meV per atom, or 0.55 eV in all. The hops are those of the distorted supercell, with one of each kind standing for the rest. The vacancy can rest in several forms. The lowest turned up only along one of the paths, and is on a single site (1 atom of O has moved 1.1 Å). Another, which is 0.03 eV higher, is on a single site. Energies are counted from the vacancy's lowest form. The lowest hops are one of 5.33 Å in the bc plane, with its saddle at 3.19 eV; one of 5.65 Å, at 3.44 eV; one of 5.50 Å along c, at 4.66 eV in the smaller cell. A saddle that is given only for the smaller cell couldn't be followed into the larger. Of 5 candidate hops, 3 were followed to a saddle. As the potential relaxes them, without DFT, the hops that it followed to a saddle cross the crystal along c at 3.19 eV, which is at best an upper limit. That figure doesn't count as a value. Halfway along, and roughly relaxed by the potential in the smaller cell, one hop whose saddle wasn't reached lies at 3.57 eV. The search broke down there, so that is no result. Its band had its highest image at 16.55 eV when given up, which is no result either. Every barrier, place, length and energy here, but the perfect crystal's, comes from structures that the learned potential relaxed and DFT didn't. Fixed settings of the search for hops, unless a run says otherwise: BFGS relaxes the defect's forms to 0.015 eV/Å or for 150 steps, whichever comes first. Each hop is first relaxed halfway along, in up to 5 of the roomiest ways past the atoms in between. Only hops that may bear on a barrier, and a few more, get a band, by one of those ways. Another way gets one only if its middle lies below that band's top, so a lower way can be missed. A band starts with 5 to 9 images between its ends, and has springs of 1 eV/Å² and the improved tangent. FIRE moves it to 0.3 eV/Å or for 25 steps, and then, with its top image climbing and looser limits for the others, to 0.04 eV/Å or for 80 steps. A band that passes a resting place is split there. A top image that hasn't settled is then moved on its own, by BFGS. A hop is given up if its ends relax to other places, if over 0.12 eV/Å is left on its top image, or if an atom jumps over 2.2 Å between images. In a larger cell BFGS relaxes each form and saddle to 0.01 eV/Å or for 110 steps, with a saddle kept from moving along its unstable mode, or along its band if none is found. It counts as lost there if its fastest atom's distance to one of its 4 nearest neighbours changes by over 0.3 Å. Any band still running 120 minutes into the search is stopped, and so is any relaxation at 180 minutes. Fixed settings of the denser bands in PET-OMat: up to 12 hops that still have no saddle, and may decide the easiest path or the barrier that was asked for, get such bands from two starts, and keep the lower. Those have 7 to 35 images between their ends, whatever number the run has set, and springs of 5 eV/Å². FIRE moves them whole for up to 250 steps, and only then do their top images climb, by BFGS. They are given up 220 minutes into the search, and in this potential the search's other two limits on time are 180 minutes longer than usual. Within one search, any second potential only recalculates the energies, with no atom moved, and its figures aren't given here."]}, "run_times": {"this_calculation": ["The learned potential PET-OMat, relaxations and nudged elastic bands for a vacancy's hops, then single points of the smaller cell in MACE-MPA-0 (79 atoms, at least 3 paths, minima and saddles relaxed again with 319 atoms): 4.0 h on 16 vCPUs (AMD EPYC)."]}}